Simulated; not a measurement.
{"formula": "KLi2AsO4", "space_group": "I-42m", "property": "electric field gradients and quadrupole couplings", "method": {"name": "r²SCAN", "program": "dft", "known_error": "In our tests on 74 crystals, 83 quadrupole couplings of various elements lay typically 10% from the measured ones, and within 25% four times in five, though small ones can be far off."}, "notes": ["The gradients are for atoms at rest. Vzz is the tensor's principal value of largest size. A coupling is the size of eQVzz/h, for the isotope's tabulated quadrupole moment Q (Stone, IAEA, INDC(NDS)-0833, 2021).", "The remaining notes are on the crystal's structure and ground state.", "The gap in r²SCAN is typically 20 to 30% too narrow, by our tests."], "values": {"sites": {"K": {"Vzz_1e21_V_per_m2": 0.37, "asymmetry": 0.0, "isotope": "39K", "quadrupole_coupling_size_MHz": 0.536, "highest_NQR_line_MHz": 0.268}, "Li": {"Vzz_1e21_V_per_m2": 0.23, "asymmetry": 0.0, "isotope": "7Li", "quadrupole_coupling_size_MHz": 0.224, "highest_NQR_line_MHz": 0.112}, "As": {"Vzz_1e21_V_per_m2": -1.58, "asymmetry": 0.0, "Vzz_axis": "along c", "isotope": "75As", "quadrupole_coupling_size_MHz": 11.9, "highest_NQR_line_MHz": 5.93}, "O": {"Vzz_1e21_V_per_m2": 12.1, "asymmetry": 0.24, "isotope": "17O", "quadrupole_coupling_size_MHz": 7.49, "highest_NQR_line_MHz": 2.22}}}, "structure": {"cell": {"a": 5.298, "c": 7.053}, "sites": [["K", "2a", 0, 0, 0], ["Li", "4d", 0, 0.5, 0.25], ["As", "2b", 0, 0, 0.5], ["O", "8i", 0.1832, 0.1832, 0.3584]], "relaxed_in": "r²SCAN", "starting_structure": "a calculated one from the Alexandria database"}, "ground_state": {"method": "r²SCAN", "program": "dft", "energy_above_hull_meV_per_atom": 40, "magnetic_order": "none"}, "notes_on_the_results": {"notes": ["By Löwdin's projections, As's p orbital along the axis of Vzz holds 0.69 electrons, and the two across it 0.69 each on average. These counts move charge from anions to cations, so they compare only between sites with like neighbours, and to about 0.03 electron. In our tests an imbalance of under 0.2 electron followed the gradient poorly."]}, "run_times": {"this_property": ["r²SCAN single point with electric field gradients (8 atoms, 7×7×7 k-mesh): 5 s on 4 vCPUs (Intel Xeon).", "r²SCAN single point (8 atoms, 7×7×7 k-mesh): 11 s on 4 vCPUs (Intel Xeon).", "Together these used 64 vCPU-seconds."]}}